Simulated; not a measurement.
{"property": "XPS core-level shifts at a defect", "host": "monoclinic HfO₂", "formula": "HfO2", "space_group": "P2_1/c", "defect": "F on a site of O", "symbol": "F_O(-1)", "charge": -1, "series": ["Core-level shifts of F in monoclinic HfO₂", "Core-level shifts of the host's atoms around a guest on a site of O in monoclinic HfO₂"], "method": "Every value is calculated by DFT, and not measured, in the plane-wave PAW program VASP 6.6.1. The cell has 144 sites, on a lattice from r²SCAN in our DFT code, with one mean-value k-point, a cutoff of 410 eV and the PAW files F, Hf_sv_GW and O. The start is the lowest state of this charge in an earlier search of many sites, shapes and spins, in r²SCAN and HSE06. Its relaxation is in the meta-GGA r²SCAN, as a closed shell. That state's bonds, charges and core levels are used to choose at most three atoms, within 5.5 Å of the defect. On that structure, r²SCAN, the screened hybrid HSE06 and the GGA PBEsol give each one's binding energy as the difference of two total energies (ΔSCF), without and with a whole core hole. Its electron leaves the cell, the valence electrons relax, and the atoms and the other core electrons are held. The hole has no spin, and there is no spin–orbit coupling. Such an energy holds a constant of the PAW file, so only its shift is given, from a reference in the same supercell. Our own code aligns each cell with the perfect one by its far atoms' core levels, and takes out the potential of a charged defect's images, as Kumagai and Oba's point charges (Phys. Rev. B 89, 195205) in the crystal's calculated static permittivity. Bader charges are from critic2, with the smooth valence density summed in the whole density's basins, so they can differ from all-electron ones. The warm-ups start from neutral atoms' density, which in a charged cell draws a harmless warning from VASP's mixer (BRMIX).", "definitions": "A positive shift is to a higher binding energy. It's that between two peaks of one sample, with one Fermi level, in the limit of few defects. A defect that moves the Fermi level also moves all the peaks together, which isn't counted. A charged defect's own potential is counted, with no screening by free carriers or by a nearby defect of the other sign. The initial-state part is from the Kohn–Sham core level in the ground state, and the screening part is the rest, which is negative where the electrons screen the hole better than at the reference. The final state is the one that an SCF with a closed shell reached, and there are no satellites, widths or intensities. Few atoms lie beside a dilute defect, so a shift doesn't show that its peak could be seen. A small v is a vacancy.", "lab_check": "This method missed its lab check, whose mark was a mean miss of 25%. On 36 shifts of a host's atom with one or two known bonds changed, r²SCAN's mean miss was 0.63 eV, or 56% of the measured shifts' mean size (59% in HSE06 and 52% in PBEsol). Of the 34 that were measured at 0.3 eV or more, it gave 33 the right sign and 1 almost no shift, but it gave the smaller shift of Si–H in silicon the wrong sign. All are lines of O, C, Si, Ge or As, so no metal's line was checked, and none was measured at a lone defect in a bulk crystal. They are of the same bond at a surface, at an interface or in a film, where its strain, screening and charge differ. Our shift was too large in 13 of the 14 where our defect was charged (mostly O–H), and too small in 15 of the 22 where it was neutral. On 6 shifts between two forms of a guest, mostly in heavily doped or implanted samples, r²SCAN's mean miss was 2.55 eV (89%), with every sign right. Most of that miss is from two shifts in SiO₂ between forms of opposite charge, which it made about 2.5 times too large.", "known_error": "In our tests in r²SCAN, a cell about twice as large moved 35 shifts at 16 charged defects by a mean 0.02 eV (1.5% of their mean size) and at most 0.08, and 12 shifts at 6 neutral ones by a mean 0.04 eV (6%) and at most 0.15, at a deep defect in silicon. A cutoff of 600 eV with harder PAW files for the light elements moved 20 shifts by a mean 0.01 eV (0.7%). Like atoms' core levels in the perfect cells differ by up to 0.04 eV, and mostly by under 0.01, so a shift of under 0.1 eV means little. Searching 61 defects again, with three times the random moves, found a lower state at 7 of their 183 stable charges (4%).", "notes": ["In our tests on a few gas molecules, this PAW file for Hf, with its frozen core, made Hf 4f shifts from the HfO₂ molecule's line about 0.3 eV (19%) larger than all-electron ΔSCF's in PySCF."], "lines": [{"line": "F 1s", "atom": "F1", "which": "the defect's own F", "neighbours_in_r²SCAN": "3 Hf at 2.16 to 2.26 Å and 6 O at 2.48 to 2.78 Å", "Bader_charge_in_r²SCAN_e": -0.8, "against": "the line of F_O(+1) in the same crystal", "note": "With the hole the lowest empty level lies only 0.18 eV in r²SCAN and 0.16 eV in PBEsol above the highest filled one, at this k-point. So some charge may have fallen towards that hole, or another final state may lie close by, and this shift is less sure.", "shift_eV": {"r²SCAN": -0.72, "HSE06": -0.77, "PBEsol": -0.66}, "agreement_between_methods": "The three methods agree on the sign. They span 0.11 eV, or 15% of their mean size.", "parts_in_r²SCAN_eV": {"initial_state": -0.6, "screening": -0.12}, "alignment_and_images_included_in_r²SCAN_eV": -0.33, "reference_sites_in_r²SCAN": [{"neighbours": "3 Hf at 2.15 to 2.28 Å and 6 O at 2.48 to 2.77 Å", "Bader_charge_e": -0.79}]}, {"line": "Hf 4f", "atom": "Hf3", "which": "the Hf whose bonds the defect changes most, or one of several such, which is on or near a site of its own, 2.2 Å from the nearest part of the defect", "neighbours_in_r²SCAN": "6 O at 2.07 to 2.28 Å and 1 F at 2.24 Å", "Bader_charge_in_r²SCAN_e": 2.3, "against": "the line of Hf in the perfect crystal", "note": "With the hole the far atoms feel only part of the charge that they do of a hole in the perfect crystal (72% in r²SCAN and 67% in PBEsol). So some charge may have fallen towards that hole, or another final state may lie close by, and this shift is less sure.", "shift_eV": {"r²SCAN": -1.84, "HSE06": -2.15, "PBEsol": -1.47}, "agreement_between_methods": "The three methods agree on the sign. They span 0.68 eV, or 37% of their mean size.", "parts_in_r²SCAN_eV": {"initial_state": -0.78, "screening": -1.06}, "alignment_and_images_included_in_r²SCAN_eV": -0.14, "reference_sites_in_r²SCAN": [{"neighbours": "7 O at 2.04 to 2.25 Å", "Bader_charge_e": 2.65}]}, {"line": "O 1s", "atom": "O8", "which": "of the O at and around the defect, the one with the largest initial-state shift, which is on or near a site of its own, 2.7 Å from the nearest part of the defect", "neighbours_in_r²SCAN": "3 Hf at 2.02 to 2.12 Å", "Bader_charge_in_r²SCAN_e": -1.3, "against": "the line of O on the same kind of site in the perfect crystal", "shift_eV": {"r²SCAN": -0.45, "HSE06": -0.55, "PBEsol": -0.36}, "shift_from_the_mean_line_of_all_its_sites_eV": {"r²SCAN": -0.7, "HSE06": -0.81, "PBEsol": -0.59}, "agreement_between_methods": "The three methods agree on the sign. They span 0.19 eV, or 42% of their mean size.", "parts_in_r²SCAN_eV": {"initial_state": -0.28, "screening": -0.17}, "alignment_and_images_included_in_r²SCAN_eV": -0.14, "reference_sites_in_r²SCAN": [{"share": 0.5, "neighbours": "4 Hf at 2.14 to 2.25 Å", "Bader_charge_e": -1.35, "shift_from_the_mean_eV": 0.24}, {"is_this_atom's": true, "share": 0.5, "neighbours": "3 Hf at 2.04 to 2.14 Å", "Bader_charge_e": -1.29, "shift_from_the_mean_eV": -0.24}]}], "structure_in_r²SCAN": {"shape": "One F lies on a 3-fold site of O, with 3 Hf at 2.16 to 2.26 Å and 6 O at 2.48 to 2.78 Å. The site of O that holds F is of kind 2 of 2, which has 3 Hf at 2.04 to 2.14 Å in the perfect crystal.", "largest_force_eV_per_Å": 0.07, "triplet_above_the_closed_shell_at_this_structure_and_k_point_eV": 0.26, "nearest_and_most_shifted_atoms": {"columns": "atom, x, y and z (Å from the defect's middle), Bader charge (e), and initial-state shift (eV; F 1s, Hf 4f and O 1s) from its own site in the perfect crystal, or for one of the defect's own atoms from its reference", "rows": ["F1 0.000 0.000 0.000 -0.80 -0.60", "Hf2 -1.261 -1.602 0.717 +2.66 +0.23", "Hf3 1.844 1.253 0.182 +2.30 -0.78", "Hf4 -0.793 0.681 -2.001 +2.63 +0.03", "O5 -2.244 -0.493 -0.935 -1.36 +0.07", "O6 0.955 1.672 -1.643 -1.31 +0.01", "O7 -0.453 -0.846 2.534 -1.30 -0.04", "O8 0.407 2.475 1.050 -1.30 -0.28", "O9 0.522 -2.562 0.910 -1.30 -0.03", "O10 0.384 -0.874 -2.610 -1.30 -0.10", "O11 2.349 -0.368 1.646 -1.36 -0.24", "O12 -1.819 2.168 -0.744 -1.36 -0.04", "O13 2.768 -0.487 -0.960 -1.36 -0.24", "O14 -2.785 -0.414 1.653 -1.36 -0.06", "Hf15 -3.413 1.069 0.241 +2.63 -0.09", "O16 -1.865 -3.012 -0.731 -1.35 -0.03", "Hf17 -1.197 3.646 0.696 +2.61 -0.28", "Hf18 2.146 3.232 -2.298 +2.49 -0.47", "Hf19 4.349 0.614 -1.973 +2.60 -0.55", "Hf20 3.833 3.647 0.634 +2.46 -0.78", "O21 3.709 2.111 -3.395 -1.36 -0.27"]}, "references": {"F_O(+1)": "One F lies on a 3-fold site of O, with 3 Hf at 2.15 to 2.28 Å and 6 O at 2.48 to 2.77 Å. The site of O that holds F is of kind 2 of 2, which has 3 Hf at 2.04 to 2.14 Å in the perfect crystal."}, "primitive_cell_Å": ["5.1136 0.0000 -0.0068", "0.0000 5.1816 0.0000", "-0.8647 0.0000 5.2237"], "supercell_matrix": [[-1, 2, -1], [1, 2, 1], [2, -1, -1]], "nearest_image_Å": 12.4}, "run_times": ["r²SCAN relaxation in VASP, with core levels and a triplet's single point (144 atoms): 1,340 s on 16 vCPUs (AMD EPYC).", "r²SCAN relaxation of the perfect cell in VASP, with core levels and Bader charges (144 atoms): 341 s on 16 vCPUs (AMD EPYC).", "r²SCAN relaxation in VASP, with core levels, a triplet's single point and Bader charges (144 atoms): 707 s on 16 vCPUs (AMD EPYC).", "r²SCAN single point in VASP, and its Bader charges in critic2, 3 runs (144 atoms): 253 to 326 s each on 16 vCPUs (AMD EPYC).", "r²SCAN single points without a core hole and with each, in VASP, from a semilocal warm-up, 4 runs (144 atoms): 580 to 891 s each on 16 vCPUs (AMD EPYC).", "HSE06 single point without a core hole, in VASP, from a semilocal warm-up, 3 runs (144 atoms): 1,096 to 2,512 s each on 16 vCPUs (AMD EPYC, Intel Xeon).", "HSE06 single point with a core hole, in VASP, from a semilocal warm-up, 7 runs (144 atoms): 1,254 to 2,003 s each on 16 vCPUs (AMD EPYC, Intel Xeon).", "PBEsol single points without a core hole and with each, in VASP, from a semilocal warm-up, 4 runs (144 atoms): 345 to 549 s each on 16 vCPUs (AMD EPYC, Intel Xeon).", "PBEsol single point without a core hole, in VASP, from a semilocal warm-up (144 atoms): 222 s on 16 vCPUs (AMD EPYC)."]}